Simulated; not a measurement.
{"formula": "LiCeP4O12", "space_group": "C2/c", "property": "surface energy and band edges", "of": {"face": "(1 1 0)", "termination": "O (out of PO), with P (out of PO) at 0.17 Å and O at 0.27 Å beneath it as cut"}, "method": {"name": "r²SCAN+U (U = 1 eV on Ce) on a slab", "program": "dft"}, "notes": ["The cut isn't flat, but goes round some atoms.", "The cut breaks 5.4 Ce–O (2.54 Å) and 2.7 P–O (1.59 Å) bonds per nm², for the two new faces together.", "The slab is bare and stoichiometric. A learned potential (PET-OMat) chose its cut and starting positions, from which r²SCAN+U relaxed it.", "The remaining notes are on the crystal's structure and ground state.", "In our tests on UO₂, CeO₂ and CeF₃, the gap in r²SCAN+U was about 1 to 3 eV too narrow (against the measured gaps in Chen and Kaltsoyannis, J. Phys. Chem. C 126, 11426, 2022; Lukens et al., Chemical Science, 2023; and Itoh et al., Journal of Luminescence, 2009).", "r²SCAN+U can choose the wrong magnetic order, or give one to a crystal that really has none."], "caution": "Some of these results are doubtful; see the notes after them.", "structure": {"cell": {"a": 16.536, "b": 7.1, "c": 9.868, "beta": 126.42}, "sites": [["Li", "4e", 0, 0.1999, 0.25], ["Ce", "4e", 0, 0.6977, 0.25], ["P", "8f", 0.1386, 0.0614, 0.1647], ["P", "8f", 0.1495, 0.3363, 0.5965], ["O", "8f", 0.0653, 0.009, 0.201], ["O", "8f", 0.0752, 0.3953, 0.4175], ["O", "8f", 0.1148, 0.2237, 0.0514], ["O", "8f", 0.1307, 0.3821, 0.7227], ["O", "8f", 0.1615, 0.1129, 0.5906], ["O", "8f", 0.2433, 0.092, 0.3453]], "relaxed_in": "r²SCAN+U (U = 1 eV on Ce)", "starting_structure": "a measured one from the Crystallography Open Database", "slab": {"atoms": 72, "thickness_A": 12.5, "surface_cell": {"a": 9.0, "b": 9.03, "gamma": 113.6}}}, "values": {"surface_energy_J_per_m2": null, "ionisation_energy_eV": null, "electron_affinity_eV": null}, "ground_state": {"method": "r²SCAN+U", "program": "dft", "energy_above_hull_meV_per_atom": 0, "magnetic_order": "ferromagnetic", "kind_of_order_is_decided_in_this_method": false}, "notes_on_the_results": {"notes": ["More than 3.5 Å below the face, neighbouring atoms move 0.5 Å against each other as the slab relaxes, so it may no longer be a piece of this crystal. So its figures are unreliable, and none is given as a value.", "In the slab, the orbitals that have a U started from the crystal's own filling. The free atoms were slightly shaken. Some or all of the outer Ce ions ended in another filling than the crystal's. The outer ions' other fillings weren't searched, and one may lie lower.", "The remaining notes are on the crystal's structure and ground state.", "The magnetic order is undecided, since the lowest states are too close to rank with confidence."], "on_the_method": {"known_error": "None applies, since it gives no value."}}, "run_times": {"this_property": ["The learned potential PET-OMat, first guess at the structure, which DFT may not use (36 atoms): 18 s on 4 vCPUs (AMD EPYC).", "The learned potential PET-OMat, screening and relaxations of candidate slabs, 5 runs: from 2.8 min (at most 96 atoms, 1 face) to 17 min (at most 200 atoms, 9 faces) on 16 vCPUs (AMD EPYC), summing to 33 min.", "r²SCAN+U relaxation in a fixed cell, 7 runs (spin-polarised): from 6.5 min (36 atoms, 36 k-points, 7 steps) to 60 min (108 atoms, 6 k-points, cell with vacuum, 9 steps) on 16 vCPUs (AMD EPYC), summing to 3.9 h.", "r²SCAN+U relaxation in a fixed cell (72 atoms, 4 k-points, spin-polarised, cell with vacuum, 45 steps): 3.0 h on 32 vCPUs (AMD EPYC).", "r²SCAN+U single point, 10 runs (spin-polarised): from 63 s (36 atoms, 36 k-points) to 11 min (108 atoms, 9 k-points, cell with vacuum) on 16 vCPUs (AMD EPYC), summing to 39 min.", "r²SCAN+U single point with band energies, 2 runs (108 atoms, 9 k-points, spin-polarised, cell with vacuum): 12 min (bands at 17 k-points) and 16 min (bands at 20 k-points) on 32 vCPUs.", "r²SCAN+U single point with band energies (36 atoms, 3×3×3 k-mesh, bands at 1 k-point, spin-polarised): 52 s on 16 vCPUs (AMD EPYC).", "HSE06 single point with band energies (36 atoms, 3×3×3 k-mesh, bands at 2 k-points, spin-polarised): 10 min on 16 vCPUs (AMD EPYC).", "HSE06 single point, unfinished (72 atoms, 4 k-points, spin-polarised, cell with vacuum): 6.3 h on 16 vCPUs (AMD EPYC).", "HSE06 single point (72 atoms, 4 k-points, spin-polarised, cell with vacuum): 4.5 h on 16 vCPUs (AMD EPYC).", "r²SCAN+U relaxation in a fixed cell, with its SCF unconverged, 2 runs (72 atoms, 4 k-points, spin-polarised, cell with vacuum): 5.9 to 9.0 min each on 16 vCPUs (AMD EPYC).", "r²SCAN+U relaxation in a fixed cell, unfinished (72 atoms, 4 k-points, spin-polarised, cell with vacuum): 5.0 h on 32 vCPUs (AMD EPYC).", "Together these used 531 vCPU-hours.", "These runs were for 4 cuts of its faces together."]}}